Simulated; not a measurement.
{"formula": "NaNbO3", "space_group": "Pbcm", "property": "relaxed structure and ground state", "method": {"name": "vdW-DF2", "program": "VASP 6.6.1", "in_general": "The crystal is relaxed with density functional theory in VASP, a plane-wave PAW code, using vdW-DF2, a nonlocal van der Waals functional, with spin. DFT starts from a learned potential's guess (PET-MAD or PET-OMat) where that lies near the starting structure, and from the starting structure too where the guess goes far. A few collinear magnetic orders are tried wherever a moment survives, and the relaxation keeps the starting symmetry unless such an order lowers it. All this is at 0 K, for perfectly ordered crystals, without zero-point energy, spin–orbit coupling or a Hubbard U. VASP gives the energies, forces and stresses, and our own optimiser moves the atoms and the cell, with the stress corrected for the finite cutoff."}, "values": {"volume_Å3_per_atom": 12.57, "density_g_per_cm3": 4.33, "formation_energy_eV_per_atom": -2.854, "band_gap_eV": 2.49, "least_direct_gap_eV": 2.49, "magnetic_order": "none"}, "structure": {"cell": {"a": 5.607, "b": 5.702, "c": 15.725}, "sites": [["Na", "4c", 0.2584, 0.25, 0], ["Na", "4d", 0.2592, 0.2044, 0.25], ["Nb", "8e", 0.2434, 0.7245, 0.1252], ["O", "4c", 0.6786, 0.25, 0], ["O", "4d", 0.1777, 0.7782, 0.25], ["O", "8e", 0.0417, 0.0488, 0.1069], ["O", "8e", 0.4549, 0.0325, 0.6439]], "relaxed_in": "vdW-DF2", "starting_structure": "a measured one from the Crystallography Open Database", "before_relaxation": {"space_group": "Pbcm", "cell": {"a": 5.501, "b": 5.562, "c": 15.537}, "sites": [["Na", "4c", 0.229, 0.25, 0], ["Na", "4d", 0.229, 0.217, 0.25], ["Nb", "8e", 0.2531, 0.7344, 0.1251], ["O", "4c", 0.678, 0.25, 0], ["O", "4d", 0.213, 0.778, 0.25], ["O", "8e", 0.035, 0.022, 0.113], ["O", "8e", 0.477, 0.051, 0.651]]}}, "measured": ["Measured at an unlisted temperature: a = 5.501 Å, b = 5.562 Å and c = 15.537 Å (Mishchuk et al., Inorganic Materials, 2004; COD 9014348). The relaxed volume is 5.8% larger. In the measured cell, the relaxed fractional coordinates put every atom within 0.20 Å of its measured place. One Nb atom's nearest neighbours in the measured crystal include O at 1.95 Å, and in the relaxed one those two lie 2.21 Å apart, while another O has come from 2.05 to 1.91 Å."], "notes_on_the_results": {"notes": ["Relaxed NaNbO₃: space group Pbcm, 40 atoms in the primitive cell, 12.57 Å³ per atom, 4.33 g/cm³", "Neighbours: Na1 has 9 O (3 at 2.36 to 2.37 and 6 at 2.81 to 2.93 Å) [3 more O at 3.21 to 3.25 Å]. Na2 has 8 O at 2.47 to 2.71 Å [1 more O at 3.19 Å]. Nb has 6 O at 1.91 to 2.21 Å [NbO₆ octahedron, uneven bonds, angles 83 to 98°]. O1 has 2 Nb at 2.02 Å (155° apart) and 3 Na (1 at 2.36 and 2 at 2.87 Å). O2 has 2 Nb at 2.02 Å (153° apart) and 2 Na at 2.47 and 2.49 Å. O3 has 2 Nb at 1.91 and 2.19 Å and 3 Na (1 at 2.37, 1 at 2.71 and 1 at 2.93 Å). O4 has 2 Nb at 1.91 and 2.21 Å (160° apart) and 3 Na (1 at 2.50, 1 at 2.68 and 1 at 2.81 Å). The shortest Na–Nb distance is 3.35 Å, Nb–Nb 3.92 Å and Na–Na 3.93 Å.", "DFT ends in this structure both from the starting structure and from a learned potential's guess.", "Formation energy: −2.854 eV per atom, from bcc Na (space group Im-3m), bcc Nb (space group Im-3m) and O₂ molecules.", "Magnetism: no moments survive from a start with parallel spins.", "Band gap (vdW-DF2): 2.49 eV, direct, at Γ. The valence bands are as high at the zone-boundary point k = (0.5, 0.5, 0), to within 0.01 eV. Here k is in the reciprocal axes of the conventional cell."]}, "run_times": {"this_calculation": ["The learned potential PET-MAD, first guess at the structure, which DFT may not use (40 atoms): 10 s on 4 vCPUs (AMD EPYC).", "VASP, vdW-DF2 single point, 3 runs (40 atoms): from 6.1 min (50 k-points) to 11 min (12 k-points, spin-polarised, light settings) on 32 vCPUs, summing to 25 min.", "The learned potential PET-OMat, finite-difference Hessian to precondition DFT's relaxation, 2 runs (40 atoms): 14 to 18 s each on 4 vCPUs (AMD EPYC).", "VASP, vdW-DF2 relaxation, 2 runs (40 atoms): 12 min (12 k-points, 5 steps) and 21 min (9 k-points, 13 steps) on 32 vCPUs (AMD EPYC).", "VASP, vdW-DF2 single point with band energies (40 atoms, 18 k-points, bands at 103 k-points): 24 min on 32 vCPUs (AMD EPYC).", "Together these used 44 vCPU-hours."]}}